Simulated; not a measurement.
{"formula": "Cu[B(OH)4]Cl", "space_group": "P4/n", "property": "relaxed structure and formation energy", "method": {"name": "r²SCAN", "program": "dft", "known_error": "On oxides and halides in our tests, it missed measured formation enthalpies by 0.07 eV per atom and volumes by 1% on average. Its competing phases and elements may have used any of our builds. Put on one zero, their energies agreed within 0.13 meV per atom in nine of ten, but about one magnetic run in fifty ended in another state."}, "notes": ["A learned potential took the relaxation's first steps, and DFT finished it. No distortion of lower symmetry was looked for, except any that an order of spins or orbitals brings, so the crystal may be unstable against one.", "The hull is built from a list of measured and predicted phases of these elements, in the same method. Most of those were relaxed by a learned potential and then loosely by DFT, which in a few left the potential's cell as it was.", "In our tests the cohesive energies of 22 transition metals missed by 0.4 eV per atom on average, and a compound carries its elements' errors in proportion.", "The formation energy leaves out zero-point energy, which matters with so much hydrogen.", "Our list of phases has no other structure of this formula, so none was compared.", "Its gap is called direct or indirect in the zone of the magnetic cell, which is twice as large as the crystal's primitive cell and folds its bands.", "r²SCAN can choose the wrong magnetic order, or give one to a crystal that really has none."], "caution": "Some of these results are doubtful; see the notes after them.", "values": {"formation_energy_eV_per_atom": -1.34, "energy_above_hull_meV_per_atom": 3, "cohesive_energy_eV_per_atom": 4.26, "band_gap_eV": 1.48, "gap_is_direct": false, "least_direct_gap_eV": 1.52, "density_g_per_cm3": 2.77, "volume_Å3_per_atom": 9.69, "magnetic_order": "antiferromagnetic", "kind_of_order_is_decided_in_this_method": true, "net_moment_μB_per_formula_unit": 0.0, "dimensions_of_bonding": 3, "is_polar": false, "nearest_neighbours_Å": {"H–O": 0.98, "B–O": 1.47, "Cu–O": 1.95, "H–Cl": 2.25}, "neighbours": {"Cu": "4 O at 1.95 Å and 2 Cl at 2.75 and 2.92 Å [CuO₄Cl₂ octahedron, uneven bonds, angles 86 to 94°]", "H": "1 O at 0.98 Å, facing 1 Cl at 2.25 Å (O–H···Cl 160°)", "B": "4 O at 1.47 Å", "O": "1 H at 0.98 Å, 1 B at 1.47 Å and 1 Cu at 1.95 Å (B–O–Cu 133°)", "Cl": "4 H at 2.25 Å (bonded to other atoms) and 2 Cu at 2.75 and 2.92 Å (Cu–Cl–Cu 180°)"}, "shortest_distances_of_other_pairs_Å": {"Cu–B": 3.15}, "lowest_mixture_of_other_formulas": [{"formula": "H3BO3", "space_group": "P3_2", "share_of_atoms": 0.636, "formation_energy_eV_per_atom": -1.61, "structure_is_from": "the Materials Project"}, {"formula": "Cu(OH)Cl", "space_group": "P2_1/c", "share_of_atoms": 0.364, "formation_energy_eV_per_atom": -0.878, "structure_is_from": "the Materials Project"}], "energy_above_that_mixture_meV_per_atom": 3}, "measured": ["Measured at an unlisted temperature: a = 6.171 Å and c = 5.587 Å (Li and Burns, The Canadian Mineralogist, 2000; COD 9004562). The relaxed volume is 0.2% larger. In the measured cell, the relaxed fractional coordinates put every atom but H within 0.03 Å of its measured place, and every H within 0.20 Å. A measured place of H is often rough, above all where it was found with X-rays, which hardly see H and put it too near the atom that it is bonded to.", "Measured: density 2.8 g/cm³ (bandylite).", "Measured: density 2.81 g/cm³ (bandylite, specific gravity).", "Measured: volume 9.67 Å³/atom (diffraction)."], "structure": {"origin_choice": 2, "cell": {"a": 6.131, "c": 5.672}, "sites": [["Cu", "2c", 0.25, 0.25, 0.1275], ["H", "8g", 0.0651, 0.5941, 0.245], ["B", "2a", 0.25, 0.75, 0], ["O", "8g", 0.0632, 0.8056, 0.8496], ["Cl", "2c", 0.25, 0.25, 0.6426]], "relaxed_in": "r²SCAN", "before_relaxation": {"source": "a measured one from the Crystallography Open Database", "space_group": "P4/n", "origin_choice": 2, "cell": {"a": 6.171, "c": 5.587}, "sites": [["Cu", "2c", 0.25, 0.25, 0.1317], ["H", "8g", 0.095, 0.6, 0.253], ["B", "2a", 0.25, 0.75, 0], ["O", "8g", 0.0634, 0.804, 0.8457], ["Cl", "2c", 0.25, 0.25, 0.6427]]}}, "notes_on_the_results": {"notes": ["Through its 4 O and 2 Cl, Cu shares corners with 2 Cu (Cu–Cl–Cu 180°) and 4 B. Through its 4 O, B shares corners with 4 Cu.", "The formation energy is relative to fcc Cu, H₂ molecules, α-rhombohedral B, O₂ molecules and Cl₂ molecules.", "Without a U, the gap in r²SCAN of a compound with moments on an open d shell can be several times too narrow."]}, "run_times": {"relaxation_and_ground_state": ["r²SCAN single point, 4 runs (22 atoms): from 8 s (96 k-points, light settings) to 17 s (96 k-points, spin-polarised, light settings) on 4 vCPUs (AMD EPYC), summing to 48 s.", "r²SCAN single point, 9 runs (spin-polarised): from 5 s (22 atoms, 108 k-points, light settings) to 13 s (44 atoms, 48 k-points, light settings) on 16 vCPUs (AMD EPYC), summing to 83 s.", "r²SCAN relaxation, 4 runs (spin-polarised): from 10 s (22 atoms, 180 k-points, 2 steps) to 23 s (44 atoms, 108 k-points, 3 steps) on 16 vCPUs (AMD EPYC), summing to 66 s.", "r²SCAN single point with band energies, 2 runs (44 atoms, 108 k-points, spin-polarised): 22 s (bands at 21 k-points) and 51 s (bands at 74 k-points) on 16 vCPUs (AMD EPYC).", "Together these used 62 vCPU-minutes."]}}